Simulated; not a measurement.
{"subject": "Diffusion of one Bi adatom at a close-packed step of Mo(110)", "series": ["Adatoms at a close-packed step of Mo(110), in which the adatom changes", "Bi adatoms at a close-packed step of metals' bcc (110) faces, in which the substrate's metal changes"], "substrate": "The cell has Mo₈₀ and one adatom, in 10.89 × 11.76 Å at 90°, and is 24.7 Å high. It was cut from the bcc crystal (a = 3.143 Å in r²SCAN+rVV10), with close-packed rows along x, and its lowest 40 atoms are held. The slab is the vicinal (5 4 1) face, whose straight steps have no kinks and lie only four or five rows apart. The clean slab was relaxed in each semilocal method, also from one random shake, which found nothing lower by over 0.02 eV. No other reconstruction was tried, whatever the real face does.", "method": {"r²SCAN+rVV10": "Plane-wave PAW in the DFT code, with a cutoff of 450 eV (the middle of a smooth one), 3 × 3 k-points centred on Γ, Gaussian smearing of 0.15 eV extrapolated to zero, and a dipole correction. Sites and saddles were run without spin, unless a test of each found a lower magnetic state. Each site and saddle is converged to 0.03 eV/Å on DFT's own forces, and each saddle's DFT curvature along its path is negative or nearly zero, unless a doubt says otherwise. Forces had an SCF tolerance of 1e-6 eV an atom, which is looser than the default. Each energy had the default, and the program's search for lower electronic states. In a magnetic slab that search keeps the order of the slab's moments.", "PBEsol": "Converged in the same way at its own lattice constant (-0.4%), with a cutoff of 420 eV. Its points began at r²SCAN+rVV10's, and it had no search of its own for other sites or paths.", "RPBE": "Converged in the same way at its own lattice constant (+1.0%), with a cutoff of 420 eV. r²SCAN+rVV10's points didn't give its barriers, so it had a search of its own, from those paths.", "search": "The learned potential PET-MAD-S v1.6.0 and then PET-OMAD-S v1.0.0, corrected to this case's 44 r²SCAN+rVV10 points, proposed the structures. From 25 unlike places it found 4 sites and traced 5 paths between sites, and 2 exchanges with one surface atom, of which DFT followed the lowest if it came within about 0.6 eV of the hops. Every energy here is DFT's, but which sites a saddle joins, and the stability of each point in other directions, rest on that corrected potential.", "left_out": "The energies have no zero-point or thermal part, and no spin–orbit coupling. The cell is neutral, and the surface has no defects but those named."}, "known_errors": ["Against 5 measured barriers along steps, r²SCAN+rVV10's median error is 35% (0.27 eV), and against 10 measured Ehrlich–Schwoebel barriers it is 0.15 eV (120% of their mean size), with 0.68 eV the worst. PBEsol's are 39% and 136%, and RPBE's 30% and 98%. Always guessing the median measured value would err by 18% and 0.05 eV (44%), so both miss our marks. It was noticed afterwards that one measured descent probably counts from a trap at the step's brink. Counted so, r²SCAN+rVV10's median error falls to 0.10 eV (85%), which still misses. Real steps have kinks, at which descent can be easier. On flat faces, mostly of metals, r²SCAN+rVV10's barriers have a median error of 26% against 87 measurements, which misses our mark of 20%.", "Against 26 measured adsorption energies of metal atoms, nearly all on metals, r²SCAN+rVV10's median error is 26% (0.53 eV; always guessing the measured median gives 15%), and it binds too strongly in 21. That misses our mark of 10%.", "A harder search from other starts, begun on another potential, was made for 7 random cases of this sort (1 slower one had not ended, and may do worse). It changed none of 27 barriers by over 0.03 eV, and 1 more had a value in only one of the searches. Rearranged structures are only met by chance, and it met one over 0.1 eV below the usual search's lowest in none of those cases.", "In 4 random cases at steps, one more layer with a finer k-mesh and more vacuum changed barriers by a mean of 0.02 eV (4% of their mean size) and at most 0.05 eV, and adsorption energies by a mean of 0.01 eV (1% or less of their mean size) and at most 0.01 eV. It changed one case's Ehrlich–Schwoebel barriers by more, from +0.09 to -0.06 eV by a hop, and from -0.07 to -0.16 by exchange. Wider terraces weren't tried. "], "meanings": "An adsorption energy is from the clean slab and the free atom, and is negative where the atom binds. The terrace's hop runs along the step, between the first and second rows behind the edge's own. A barrier for descending counts from the lowest site at the brink, or from the terrace's if the brink has none. An Ehrlich–Schwoebel barrier is the descent's saddle less that of the terrace's hop. In an exchange the adatom takes the place of an atom of the edge, and pushes it out to the step's foot. Exchange on the terrace and along the foot isn't covered, though on some (100) faces it is the terrace's easier move.", "doubts": ["Some of these results are doubtful; see the notes after them."], "energies_eV": {"barrier for hopping on the terrace": {"r²SCAN+rVV10": 0.541, "PBEsol": 0.513, "RPBE": 0.469}, "barrier for hopping along the step's foot": {"r²SCAN+rVV10": 0.441, "PBEsol": 0.409, "RPBE": 0.369}, "barrier for descending by a hop": {"r²SCAN+rVV10": 0.816, "PBEsol": 0.832, "RPBE": 0.696}, "Ehrlich–Schwoebel barrier, by a hop": {"r²SCAN+rVV10": 0.556, "PBEsol": 0.568, "RPBE": 0.461}, "barrier for descending by exchange": {"r²SCAN+rVV10": 1.054, "PBEsol": 1.039, "RPBE": 0.985}, "Ehrlich–Schwoebel barrier, by exchange": {"r²SCAN+rVV10": 0.794, "PBEsol": 0.774, "RPBE": 0.749}, "energy at the step's foot, from the terrace": {"r²SCAN+rVV10": -0.474, "PBEsol": -0.492, "RPBE": -0.346}, "adsorption energy at the step's foot": {"r²SCAN+rVV10": -4.913, "PBEsol": -5.16, "RPBE": -4.125}}, "agreement_between_methods": ["The barrier for hopping along the step's foot spans 0.072 eV among these 3 methods, or 18% of their mean size.", "The adsorption energy at the step's foot spans 1.035 eV among these 3 methods, or 22% of their mean size.", "Of descent by a hop and descent by exchange, descent by a hop is lower in r²SCAN+rVV10, PBEsol and RPBE.", "They agree on the sign of each energy that more than one of them gives."], "rates_per_second": {"about": "At 25, 100, 250 and 400 °C, for crossing one copy of that saddle from the site that its barrier counts from, by transition-state theory with no tunnelling or recrossing. Every method takes r²SCAN+rVV10's prefactors, which treat the adatom alone, on a held slab, as a quantum harmonic oscillator. The prefactors haven't been checked against measurements, and an error of 0.1 eV in a barrier changes a rate 49-fold at 25 °C and 5.6-fold at 400 °C.", "hopping on the terrace": {"prefactor": "1.4e12, 1.4e12, 1.4e12, 1.4e12 (from vibrations of 1.2, 2.1 and 3.6 THz at the site, and 1.9 and 3.7 THz across the saddle)", "r²SCAN+rVV10": "9.8e2, 6.7e4, 8.3e6, 1.2e8", "PBEsol": "2.9e3, 1.6e5, 1.6e7, 2.0e8", "RPBE": "1.6e4, 6.3e5, 4.1e7, 4.2e8", "fastest_over_slowest": "16, 9.4, 4.9, 3.5"}, "hopping along the step's foot": {"prefactor": "1.2e12, 1.2e12, 1.2e12, 1.2e12 (from vibrations of 1.3, 2.3 and 3.1 THz at the site, and 2.4 and 3.2 THz across the saddle)", "r²SCAN+rVV10": "4.3e4, 1.4e6, 7.0e7, 6.2e8", "PBEsol": "1.5e5, 3.7e6, 1.4e8, 1.1e9", "RPBE": "7.1e5, 1.3e7, 3.4e8, 2.1e9", "fastest_over_slowest": "16, 9.4, 4.9, 3.5"}, "descending by a hop": {"prefactor": "1.2e12, 1.2e12, 1.2e12, 1.2e12 (from vibrations of 1.2, 2.0 and 3.5 THz at the site, and 1.8 and 3.6 THz across the saddle)", "r²SCAN+rVV10": "2.0e-2, 1.2e1, 1.7e4, 9.7e5", "PBEsol": "1.1e-2, 7.2e0, 1.2e4, 7.3e5", "RPBE": "2.1e0, 5.0e2, 2.5e5, 7.7e6", "fastest_over_slowest": "2.0e2, 69, 20, 10"}, "descending by exchange": {"prefactor": "1.4e12, 1.4e12, 1.4e12, 1.4e12 (assumed to be that for hopping on the terrace, so these rates may be tenfold off or more)", "r²SCAN+rVV10": "2.1e-6, 7.9e-3, 9.5e1, 1.7e4", "PBEsol": "3.7e-6, 1.3e-2, 1.3e2, 2.3e4", "RPBE": "3.0e-5, 6.8e-2, 4.4e2, 5.7e4", "fastest_over_slowest": "15, 8.5, 4.6, 3.3"}}, "sites_and_saddles_in_r²SCAN+rVV10": {"terrace site": {"nearest_neighbours_A": "2 Mo at 2.80, 2 Mo at 3.13", "distance_beyond_the_edge's_row_A": -3.75, "height_over_the_edge's_row_A": 2.35, "most_displaced_atom_of_the_slab": "Mo, by 0.09 Å", "adatom's_Bader_charge_e": -0.31, "adatom's_Hirshfeld_moment_muB": 0.0, "cell's_moment_muB": 0.98, "change_in_the_work_function_eV": -0.02, "atoms_around_the_adatom_A": "Bi 0.00 0.00 0.00; Mo -0.95 -1.72 -1.98; Mo 0.94 0.89 -2.48; Mo -1.83 0.85 -2.39; Mo 1.82 -1.66 -1.93; Mo -0.03 -0.85 -4.31; Mo -0.01 -4.14 -1.59"}, "saddle on the terrace": {"energy_over_the_terrace_site_eV": 0.541, "nearest_neighbours_A": "1 Mo at 2.76, 1 Mo at 2.77", "distance_beyond_the_edge's_row_A": -3.76, "height_over_the_edge's_row_A": 2.43, "most_displaced_atom_of_the_slab": "Mo, by 0.12 Å", "adatom's_Bader_charge_e": -0.23, "adatom's_Hirshfeld_moment_muB": 0.0, "cell's_moment_muB": 0.98, "change_in_the_work_function_eV": -0.03, "adatom's_rough_share_of_the_motion_along_the_path": 0.97, "atoms_around_the_adatom_A": "Bi 0.00 0.00 0.00; Mo -0.52 0.90 -2.56; Mo 0.46 -1.80 -2.06; Mo 2.21 0.79 -2.50; Mo -2.28 -1.64 -2.04; Mo 3.16 -1.70 -2.04; Mo -3.20 0.84 -2.51"}, "site at the brink": {"energy_over_the_terrace_site_eV": 0.281, "nearest_neighbours_A": "1 Mo at 2.80, 1 Mo at 2.82, 1 Mo at 3.11, 1 Mo at 3.12", "distance_beyond_the_edge's_row_A": -1.13, "height_over_the_edge's_row_A": 2.32, "most_displaced_atom_of_the_slab": "Mo, by 0.10 Å", "adatom's_Bader_charge_e": -0.33, "adatom's_Hirshfeld_moment_muB": 0.0, "cell's_moment_muB": 1.02, "change_in_the_work_function_eV": 0.09, "atoms_around_the_adatom_A": "Bi 0.00 0.00 0.00; Mo 0.96 0.98 -2.45; Mo -0.98 -1.61 -2.09; Mo 1.83 -1.51 -2.01; Mo -1.79 0.92 -2.38; Mo -0.05 -0.79 -4.29"}, "saddle of the descent by a hop": {"energy_over_the_terrace_site_eV": 1.097, "nearest_neighbours_A": "1 Mo at 2.74, 1 Mo at 2.76", "distance_beyond_the_edge's_row_A": 1.06, "height_over_the_edge's_row_A": 2.14, "most_displaced_atom_of_the_slab": "Mo, by 0.09 Å", "adatom's_Bader_charge_e": -0.29, "adatom's_Hirshfeld_moment_muB": 0.0, "cell's_moment_muB": 1.06, "change_in_the_work_function_eV": 0.19, "adatom's_rough_share_of_the_motion_along_the_path": 0.99, "atoms_around_the_adatom_A": "Bi 0.00 0.00 0.00; Mo 1.43 0.62 -2.25; Mo -1.43 0.64 -2.27; Mo 0.44 3.07 -2.70; Mo 0.44 -1.14 -4.00; Mo 4.05 0.62 -2.29; Mo -4.06 0.63 -2.29; Mo -2.29 3.13 -2.70"}, "saddle of the descent by exchange": {"energy_over_the_terrace_site_eV": 1.335, "nearest_neighbours_A": "1 Mo at 2.86, 1 Mo at 2.89, 1 Mo at 2.95, 1 Mo at 3.15", "distance_beyond_the_edge's_row_A": -0.78, "height_over_the_edge's_row_A": 1.97, "most_displaced_atom_of_the_slab": "Mo, by 1.23 Å, with its neighbours 1 Mo at 2.40, 1 Mo at 2.46, 1 Mo at 2.57 Å", "adatom's_Bader_charge_e": -0.42, "adatom's_Hirshfeld_moment_muB": 0.0, "cell's_moment_muB": 0.98, "change_in_the_work_function_eV": 0.06, "adatom's_rough_share_of_the_motion_along_the_path": 0.13, "atoms_around_the_adatom_A": "Bi 0.00 0.00 0.00; Mo -1.16 1.44 -2.18; Mo 0.19 -2.30 -1.74; Mo 1.57 1.33 -2.11; Mo 2.44 -1.08 -1.67; Mo -2.81 -1.10 -1.79; Mo 0.64 -0.42 -3.95"}, "site at the step's foot": {"energy_over_the_terrace_site_eV": -0.474, "nearest_neighbours_A": "2 Mo at 2.90, 1 Mo at 2.95, 1 Mo at 3.21, 1 Mo at 3.23, 1 Mo at 3.24", "distance_beyond_the_edge's_row_A": 2.72, "height_over_the_edge's_row_A": 0.32, "most_displaced_atom_of_the_slab": "Mo, by 0.10 Å", "adatom's_Bader_charge_e": -0.34, "adatom's_Hirshfeld_moment_muB": 0.0, "cell's_moment_muB": 1.02, "change_in_the_work_function_eV": 0.0, "atoms_around_the_adatom_A": "Bi 0.00 0.00 0.00; Mo 0.90 0.85 -2.62; Mo -0.95 -1.70 -2.14; Mo -0.99 2.65 -0.82; Mo -1.87 0.81 -2.47; Mo 1.79 -1.66 -2.11; Mo 1.81 2.56 -0.80"}, "saddle along the step's foot": {"energy_over_the_terrace_site_eV": -0.033, "nearest_neighbours_A": "1 Mo at 2.83, 1 Mo at 2.87, 1 Mo at 2.88", "distance_beyond_the_edge's_row_A": 2.79, "height_over_the_edge's_row_A": 0.41, "most_displaced_atom_of_the_slab": "Mo, by 0.08 Å", "adatom's_Bader_charge_e": -0.25, "adatom's_Hirshfeld_moment_muB": 0.0, "cell's_moment_muB": 1.04, "change_in_the_work_function_eV": -0.01, "adatom's_rough_share_of_the_motion_along_the_path": 0.95, "atoms_around_the_adatom_A": "Bi 0.00 0.00 0.00; Mo 0.50 -1.67 -2.23; Mo 0.50 2.68 -0.90; Mo -0.43 0.90 -2.70; Mo -2.22 -1.61 -2.24; Mo -2.22 2.63 -0.92; Mo 2.29 0.87 -2.63; Mo -3.16 0.87 -2.63"}}, "clean_surface": {"work_function_eV": {"r²SCAN+rVV10": 4.47, "PBEsol": 4.47, "RPBE": 4.2}, "largest_Hirshfeld_moment_of_an_atom_muB": {"r²SCAN+rVV10": 0.27, "PBEsol": 0.0, "RPBE": 0.0}}, "free_atom": {"moment_muB": {"r²SCAN+rVV10": 3.0, "PBEsol": 3.0, "RPBE": 3.0}}, "notes_on_the_results": {"doubts": ["The clean slab is magnetic in r²SCAN+rVV10 (up to 0.27 μB on an atom), but not in PBEsol and RPBE. That magnetism may be an error of the functional, which its values then carry."]}, "run_times": ["r²SCAN+rVV10 relaxation of a bulk metal in the DFT code (1 atoms): 9 s on 8 vCPUs (AMD EPYC).", "r²SCAN+rVV10 relaxation of a clean slab (80 atoms): 1,062 s on 16 vCPUs (AMD EPYC).", "search for sites and paths on the learned potential PET-MAD-S v1.6.0 (81 atoms): 432 s on 8 vCPUs (AMD EPYC).", "r²SCAN+rVV10 single points that steer the search in the DFT code, 5 runs (81 atoms): 73 to 313 s each on 16 vCPUs (AMD EPYC, AMD EPYC 9755, Intel Xeon).", "search for sites and paths on the learned potential PET-OMAD-S v1.0.0, corrected to the DFT points so far, 10 runs (81 atoms): 153 to 601 s each on 8 vCPUs (AMD EPYC, Intel Xeon).", "r²SCAN+rVV10 points that settle a minimum, and its search for lower states, in the DFT code, 3 runs (81 atoms): 1,134 to 3,601 s each on 16 vCPUs (AMD EPYC, Intel Xeon).", "r²SCAN+rVV10 points that settle a saddle, and its search for lower states, in the DFT code, 5 runs (81 atoms): 1,276 to 5,482 s each on 16 vCPUs (AMD EPYC, Intel Xeon).", "r²SCAN+rVV10 single point of a clean slab, with the search for lower states, in the DFT code (80 atoms): 1,233 s on 16 vCPUs (AMD EPYC).", "r²SCAN+rVV10 states of a free atom in the DFT code (1 atoms): 44 s on 8 vCPUs (AMD EPYC).", "r²SCAN+rVV10 single points for the adatom's vibrations in the DFT code, 6 runs (81 atoms): 1,220 to 2,437 s each on 16 vCPUs (AMD EPYC, AMD EPYC 9755, Intel Xeon, Intel Xeon 6975P-C).", "PBEsol relaxation of a bulk metal in the DFT code (1 atoms): 7 s on 8 vCPUs (AMD EPYC).", "PBEsol relaxation of a clean slab, 2 runs (80 atoms): 63 to 334 s each on 16 vCPUs (AMD EPYC).", "PBEsol single point of a clean slab, with the search for lower states, in the DFT code (80 atoms): 290 s on 16 vCPUs (AMD EPYC).", "PBEsol states of a free atom in the DFT code (1 atoms): 13 s on 8 vCPUs (AMD EPYC).", "PBEsol points that settle a minimum, and its search for lower states, in the DFT code, 3 runs (81 atoms): 298 to 509 s each on 16 vCPUs (AMD EPYC, Intel Xeon).", "PBEsol points that settle a saddle, and its search for lower states, in the DFT code, 4 runs (81 atoms): 322 to 717 s each on 16 vCPUs (AMD EPYC, Intel Xeon).", "RPBE relaxation of a bulk metal in the DFT code (1 atoms): 7 s on 8 vCPUs (AMD EPYC).", "RPBE relaxation of a clean slab, 2 runs (80 atoms): 54 to 359 s each on 16 vCPUs (AMD EPYC).", "RPBE single point of a clean slab, with the search for lower states, in the DFT code (80 atoms): 329 s on 16 vCPUs (AMD EPYC).", "RPBE states of a free atom in the DFT code (1 atoms): 14 s on 8 vCPUs (AMD EPYC).", "RPBE points that settle a minimum, and its search for lower states, in the DFT code, 3 runs (81 atoms): 390 to 1,012 s each on 16 vCPUs (AMD EPYC, Intel Xeon).", "RPBE points that settle a saddle, and its search for lower states, in the DFT code, 4 runs (81 atoms): 467 to 613 s each on 16 vCPUs (AMD EPYC, Intel Xeon).", "PBEsol points that settle a saddle, and its search for lower states, in the DFT code (81 atoms): 35 s on one H100.", "RPBE points that settle a saddle, and its search for lower states, in the DFT code (81 atoms): 39 s on one H100.", "RPBE single points that steer the search in the DFT code (81 atoms): 18 s on one H100."]}